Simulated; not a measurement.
{"formula": "FeMoTe2", "space_group": "P3m1", "property": "relaxed structure and formation energy", "method": {"name": "r²SCAN+rVV10", "program": "dft", "known_error": "On layered crystals in our tests, it missed measured formation enthalpies by 0.08 eV per atom and volumes by 1.9% on average. Its competing phases and elements may have used any of our builds. Put on one zero, their energies agreed within 0.13 meV per atom in nine of ten, but about one magnetic run in fifty ended in another state."}, "notes": ["A learned potential took the relaxation's first steps, and DFT finished it. No distortion of lower symmetry was looked for, except any that an order of spins or orbitals brings, so the crystal may be unstable against one.", "The values with spin–orbit coupling rest on a further run, with no atom moved and the spins started along c. All the others leave it out.", "The hull is built from a list of measured and predicted phases of these elements, in the same method. Most of those were relaxed by a learned potential and then loosely by DFT, which in a few left the potential's cell as it was.", "In our tests the cohesive energies of 22 transition metals missed by 0.4 eV per atom on average, and a compound carries its elements' errors in proportion.", "A label such as Te1 counts that element's sites, in the structure's order.", "The formation energy is relative to ferromagnetic bcc Fe, bcc Mo and trigonal Te.", "Our list of phases has no other structure of this formula, so none was compared.", "Its gap is called direct or indirect in the zone of the magnetic cell, which is twice as large as the crystal's primitive cell and folds its bands.", "r²SCAN's large moments can open a gap in a chalcogenide or pnictide of Fe, Co or Ni that is really a metal, as FeSe is, though a real gap may also be over twice as wide.", "r²SCAN+rVV10 can choose the wrong magnetic order, or give one to a crystal that really has none.", "r²SCAN puts the magnetic metals Cr, Fe and Co too low in energy beside many of their compounds, so this crystal's energy above the hull may be too high."], "caution": "Some of these results are doubtful; see the notes after them.", "values": {"formation_energy_eV_per_atom": -0.056, "energy_above_hull_meV_per_atom": 174, "cohesive_energy_eV_per_atom": 4.04, "band_gap_eV": 0.09, "gap_is_direct": false, "least_direct_gap_eV": 0.16, "density_g_per_cm3": 7.28, "volume_Å3_per_atom": 23.22, "magnetic_order": "antiferromagnetic", "kind_of_order_is_decided_in_this_method": true, "net_moment_μB_per_formula_unit": 0.0, "formation_energy_with_spin_orbit_eV_per_atom": -0.047, "band_gap_with_spin_orbit_eV": 0.0, "dimensions_of_bonding": 2, "is_polar": true, "nearest_neighbours_Å": {"Fe–Mo": 2.41, "Fe–Te": 2.5}, "neighbours": {"Fe": "3 Mo at 2.41 Å and 4 Te (1 at 2.50 and 3 at 2.56 Å) [FeTe₄ tetrahedron, angles 100 to 117°]", "Mo": "3 Fe at 2.41 Å and 6 Te (3 at 2.83 and 3 at 3.02 Å)", "Te1": "1 Fe at 2.50 Å and 3 Mo at 2.83 Å", "Te2": "3 Fe at 2.56 Å and 3 Mo at 3.02 Å"}, "shortest_distances_of_other_pairs_Å": {"Fe–Fe": 3.93, "Mo–Mo": 3.93}, "lowest_mixture_of_other_formulas": [{"formula": "MoTe2", "space_group": "P6_3/mmc", "share_of_atoms": 0.75, "formation_energy_eV_per_atom": -0.306, "structure_is_from": "the Materials Project"}, {"formula": "Fe", "share_of_atoms": 0.25}], "energy_above_that_mixture_meV_per_atom": 174}, "structure": {"cell": {"a": 3.934, "c": 6.931}, "sites": [["Fe", "1a", 0, 0, 0], ["Mo", "1b", "1/3", "2/3", 0.117], ["Te", "1a", 0, 0, 0.3609], ["Te", "1c", "2/3", "1/3", 0.8295]], "relaxed_in": "r²SCAN+rVV10", "before_relaxation": {"source": "a calculated one from the Alexandria database", "space_group": "P3m1", "cell": {"a": 3.948, "c": 7.098}, "sites": [["Fe", "1a", 0, 0, 0], ["Mo", "1b", "1/3", "2/3", 0.1125], ["Te", "1a", 0, 0, 0.3515], ["Te", "1c", "2/3", "1/3", 0.8296]]}}, "notes_on_the_results": {"notes": ["Through its 4 Te, Fe shares faces with 3 Mo, and corners with 6 Fe (Fe–Te–Fe 100°) and 3 Mo. Through its 6 Te, Mo shares faces with 3 Fe, edges with 6 Mo, and corners with 3 Fe.", "The strongest bonds, judged by their lengths, form layers, and the shortest contact between those is Te–Te at 3.96 Å.", "In its magnetic order, a distortion strains the crystal by up to 0.9% and shifts atoms by up to 0.02 Å, which is averaged out in the structure that is given.", "With spin–orbit coupling any gap is at most 0.01 eV."]}, "run_times": {"relaxation_and_ground_state": ["The learned potential PET-OMat, first guess at the structure, which DFT may not use (4 atoms): 12 s on 4 vCPUs (AMD EPYC).", "r²SCAN+rVV10 single point, 6 runs: from 8 s (4 atoms, 144 k-points, spin-polarised) to 42 s (4 atoms, 576 k-points, spin-polarised, light settings) on 4 vCPUs (Intel Xeon), summing to 2.0 min.", "r²SCAN+rVV10 single point, 3 runs (8 atoms, 288 k-points, light settings): from 12 s to 17 s (spin-polarised) on 16 vCPUs (Intel Xeon), summing to 44 s.", "r²SCAN+rVV10 relaxation, 3 runs (4 atoms): from 15 s (450 k-points, 8 steps) to 58 s (243 k-points, spin-polarised, 7 steps) on 4 vCPUs (Intel Xeon), summing to 99 s.", "r²SCAN+rVV10 relaxation, 7 runs: from 14 s (4 atoms, 405 k-points, spin-polarised, 9 steps) to 50 s (8 atoms, 180 k-points, spin-polarised, 9 steps) on 16 vCPUs (Intel Xeon), summing to 3.0 min.", "r²SCAN+rVV10 single point, 2 runs (4 atoms, spin-polarised, light settings): 28 s (576 k-points) and 32 s (450 k-points) on 4 vCPUs (Intel Xeon).", "r²SCAN+rVV10 single point with band energies, 3 runs (8 atoms, 192 k-points, spin-polarised): from 28 s (bands at 195 k-points) to 31 s (bands at 51 k-points) on 16 vCPUs (Intel Xeon), summing to 87 s.", "r²SCAN+rVV10 single point with band energies (8 atoms, 60 k-points, bands at 14 k-points, spin-polarised): 45 s on 4 vCPUs (Intel Xeon).", "r²SCAN+rVV10+SOC single point with band energies (8 atoms, 60 k-points, bands at 14 k-points): 40 s on 16 vCPUs (Intel Xeon).", "Together these used 1.9 vCPU-hours."]}}